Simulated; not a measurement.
{"formula": "Ti3Ru4Ge", "space_group": "Pmmm", "property": "band gap", "method": {"name": "HSE06, without phonons or spin–orbit coupling", "program": "dft", "known_error": "In our tests HSE06 closed several narrow gaps, of up to 0.3 eV, and an optical one of 0.75 eV. A zero can also be false where the real crystal has a lower symmetry."}, "values": {"band_gap_eV": 0.0}, "structure": {"cell": {"a": 3.072, "b": 4.281, "c": 8.603}, "sites": [["Ti", "1a", 0, 0, 0], ["Ti", "2r", 0, 0.5, 0.2546], ["Ru", "1f", 0.5, 0.5, 0], ["Ru", "1h", 0.5, 0.5, 0.5], ["Ru", "2s", 0.5, 0, 0.2517], ["Ge", "1c", 0, 0, 0.5]], "relaxed_in": "r²SCAN", "starting_structure": "a calculated one from the Alexandria database"}, "ground_state": {"method": "r²SCAN", "program": "dft", "energy_above_hull_meV_per_atom": 47, "band_gap_eV": 0.0, "magnetic_order": "none"}, "run_times": {"this_property": ["HSE06 single point with band energies (8 atoms, 180 k-points, bands at 4 k-points): 23 s on 16 vCPUs (AMD EPYC)."]}}